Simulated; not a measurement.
{"formula": "Ti2PdN", "space_group": "R3m", "property": "plasma frequency and Fermi velocity", "method": {"name": "r²SCAN", "program": "The DFT code and BoltzTraP2 26.3.1", "known_error": "In our tests on 28 metals, its plasma frequencies missed the measured ones by 13% in the median and were mostly too high, most of all in the magnets Fe and FeSn, at 1.7 and 2.6 times the measured."}, "notes": ["BoltzTraP2 interpolated the bands from 438 irreducible k-points. The sums over the Fermi surface are at 300 K, without spin–orbit coupling. The plasma frequency is Drude's, unscreened. All electrons are taken to have one mean free path λ, which isn't calculated. Correlations that make electrons heavier are left out.", "These are the figures of the magnetic order that is given, and can change much with that order."], "caution": "The crystal's structure or ground state is in some doubt; see the notes after the results.", "structure": {"cell": {"a": 2.965, "c": 19.962}, "sites": [["Ti", "3a", 0, 0, 0], ["Ti", "3a", 0, 0, 0.2165], ["Pd", "3a", 0, 0, 0.4413], ["N", "3a", 0, 0, 0.6096]], "relaxed_in": "r²SCAN", "starting_structure": "a calculated one from the Alexandria database"}, "values": {"plasma_frequency_eV": 3.31, "rms_fermi_velocity_1e5_m_per_s": 2.64, "resistivity_times_mean_free_path_1e-16_ohm_m2": 13.0, "lowest_plasma_frequency_eV": 2.08, "highest_plasma_frequency_eV": 3.78, "resistivity_times_mean_free_path_along_best_axis_1e-16_ohm_m2": 10.2, "resistivity_times_mean_free_path_along_worst_axis_1e-16_ohm_m2": 28.6, "spin_polarisation_of_current_percent": -16}, "ground_state": {"method": "r²SCAN", "program": "dft", "energy_above_hull_meV_per_atom": 69, "magnetic_order": "ferromagnetic", "kind_of_order_is_decided_in_this_method": false}, "notes_on_the_results": {"notes": ["The plasma frequency is 3.78 eV in the ab plane and 2.08 along c, with a root mean square of 3.31.", "The resistivity times λ is 10.2 × 10⁻¹⁶ Ω m² in the ab plane and 28.6 along c, with a harmonic mean of 13.0.", "The mean plasma frequency is 2.15 eV for the majority spin and 2.52 eV for the minority spin, which add in squares. In these sums the two spins have 0.28 and 0.48 states per eV and atom, with root-mean-square velocities of 2.80 and 2.54 × 10⁵ m/s. With one relaxation time, the current's spin polarisation is 16%, in favour of the minority spin.", "The remaining notes are on the crystal's structure and ground state.", "Another structure of this formula, one from Alexandria in space group Cmcm, lies 46 meV per atom below the crystal.", "The magnetic order is undecided, since the lowest states are too close to rank with confidence. DFT often gives a metal weak moments that the real one lacks, so this one's may not be real."]}, "run_times": {"this_property": ["r²SCAN single point with band energies, 3 runs (4 atoms, 5,324 k-points, spin-polarised): from 29 s (bands at 438 k-points) to 33 s (bands at 320 k-points) on 16 vCPUs (Intel Xeon), summing to 93 s.", "BoltzTraP2, band interpolation and Boltzmann transport, 2 runs (4 atoms, 9 bands): 5 s (438 irreducible k-points) and 6 s (169 irreducible k-points) on 4 vCPUs (AMD EPYC).", "Together these used 26 vCPU-minutes."]}}